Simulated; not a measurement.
{"formula": "TaSe4At", "space_group": "P-1", "property": "electric field gradients and quadrupole couplings", "method": {"name": "r²SCAN+rVV10", "program": "dft", "known_error": "In our tests on 74 crystals, 83 quadrupole couplings of various elements lay typically 10% from the measured ones, and within 25% four times in five, though small ones can be far off."}, "notes": ["The gradients are for atoms at rest. Vzz is the tensor's principal value of largest size. A coupling is the size of eQVzz/h, for the isotope's tabulated quadrupole moment Q (Stone, IAEA, INDC(NDS)-0833, 2021). A site's number counts its element's sites in the structure's order.", "Spin–orbit coupling is left out, which can move the gradients at and beside Ta and At. In our tests it moved some heavy elements' by next to nothing, and Bi's in Bi₂Se₃ by over half.", "We haven't compared a gradient at At with measurement, so the known error doesn't cover it.", "The remaining notes are on the crystal's structure and ground state.", "Nearly all the compounds of At from which the hull is built are copies of like elements' compounds, so a missing competing phase is likelier than usual.", "Spin–orbit coupling, left out unless a result names it, is strong in At. In our r²SCAN tests it raised four astatides' formation energies by 0.2 eV per At atom, lowered KAtF₄'s by as much, and narrowed the astatides' gaps by up to 0.9 eV."], "caution": "Some of these results are doubtful; see the notes after them.", "values": {"sites": {"Ta": {"Vzz_1e21_V_per_m2": 8.55, "asymmetry": 0.49, "Vzz_axis": "along a", "isotope": "181Ta", "quadrupole_coupling_size_MHz": 655, "highest_NQR_line_MHz": 137}, "Se1": {"Vzz_1e21_V_per_m2": 46.2, "asymmetry": 0.08}, "Se2": {"Vzz_1e21_V_per_m2": 27.2, "asymmetry": 0.17}, "Se3": {"Vzz_1e21_V_per_m2": 28.9, "asymmetry": 0.12}, "Se4": {"Vzz_1e21_V_per_m2": 45.9, "asymmetry": 0.07}, "At": {"Vzz_1e21_V_per_m2": 94.0, "asymmetry": 0.96}}}, "structure": {"cell": {"a": 6.507, "b": 7.471, "c": 8.355, "alpha": 103.01, "beta": 112.78, "gamma": 102.08}, "sites": [["Ta", "2i", 0.249, 0.4981, 0.4992], ["Se", "2i", 0.0539, 0.7742, 0.4728], ["Se", "2i", 0.1826, 0.7026, 0.7662], ["Se", "2i", 0.3757, 0.1973, 0.3955], ["Se", "2i", 0.4098, 0.5968, 0.2729], ["At", "2i", 0.1501, 0.2323, 0.923]], "relaxed_in": "r²SCAN+rVV10", "starting_structure": "a guess, made by putting other elements into another crystal's structure, with its cell estimated from like compounds, by learned potentials and a fit to DFT's volumes"}, "ground_state": {"method": "r²SCAN+rVV10", "program": "dft", "energy_above_hull_meV_per_atom": 34, "magnetic_order": "none"}, "notes_on_the_results": {"notes": ["By Löwdin's projections, Ta's d orbitals hold 3.83 electrons, and dxy + dx²−y² − (dxz + dyz)/2 − dz² is +0.15, with z along the axis of Vzz. These counts move charge from anions to cations, so they compare only between sites with like neighbours, and to about 0.03 electron. A positive imbalance makes Vzz more positive, but uneven p orbitals, which aren't counted, often outweigh it.", "At Se1, Se2, Se3, Se4 and At, a coarser mesh of k-points may change the gradient by up to a quarter, or by 0.04 × 10²¹ V/m² where it is small.", "Where the asymmetry is near 1, Vzz's sign and axis say little.", "The remaining notes are on the crystal's structure and ground state.", "The crystal's relaxation moved far from the starting structure.", "Spin–orbit coupling takes the ground state's density of states at the Fermi level from 0.24 to 0.41 per eV per atom."]}, "run_times": {"this_property": ["r²SCAN+rVV10 single point with electric field gradients, 2 runs (12 atoms): 51 s (288 k-points) and 2.3 min (630 k-points) on 16 vCPUs (Intel Xeon).", "r²SCAN+rVV10 single point (12 atoms, 288 k-points): 3.5 min on 16 vCPUs (Intel Xeon).", "Together these used 1.8 vCPU-hours."]}}